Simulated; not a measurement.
{"formula": "Rb3VCl6", "space_group": "C2/c", "property": "band gap", "method": {"name": "HSE06, without phonons or spin–orbit coupling", "program": "dft", "known_error": "In our tests on 44 magnetic insulators of 3d metals, HSE06 missed the measured gap, mostly an edge of absorption, by 0.7 eV on average, and was usually too wide."}, "notes": ["Excitations within a partly filled d shell can absorb light far below this gap.", "The remaining notes are on the crystal's structure and ground state.", "r²SCAN+U+rVV10 can choose the wrong magnetic order, or give one to a crystal that really has none."], "caution": "The crystal's structure or ground state is in some doubt; see the notes after the results.", "structure": {"cell": {"a": 25.002, "b": 7.593, "c": 12.135, "beta": 99.89}, "sites": [["Rb", "8f", 0.0515, 0.2487, 0.9339], ["Rb", "8f", 0.1539, 0.3165, 0.6458], ["Rb", "8f", 0.1617, 0.1885, 0.2991], ["V", "4c", 0.25, 0.25, 0], ["V", "4e", 0, 0.2189, 0.25], ["Cl", "8f", 0.0552, 0.0118, 0.689], ["Cl", "8f", 0.0551, 0.4443, 0.1847], ["Cl", "8f", 0.0563, 0.2244, 0.4285], ["Cl", "8f", 0.1758, 0.4404, 0.9226], ["Cl", "8f", 0.1825, 0.0441, 0.035], ["Cl", "8f", 0.2499, 0.1176, 0.82]], "relaxed_in": "r²SCAN+U+rVV10 (U = 1 eV on V)", "starting_structure": "a calculated one from the Materials Cloud three-dimensional crystals database, as copied in the data set Massive Atomic Diversity"}, "values": {"band_gap_eV": 3.05, "gap_type": "direct", "valence_top_at": "Γ", "conduction_bottom_at": "Γ", "least_direct_gap_eV": 3.05, "sizes_of_the_largest_moments_within_atomic_spheres_μB": {"V": 1.76}}, "ground_state": {"method": "r²SCAN+U+rVV10", "program": "dft", "energy_above_hull_meV_per_atom": 0, "band_gap_eV": 1.57, "magnetic_order": "ferromagnetic", "kind_of_order_is_decided_in_this_method": false}, "notes_on_the_results": {"notes": ["Both edges belong to the majority spin.", "The remaining notes are on the crystal's structure and ground state.", "The magnetic order is undecided, since the lowest states are too close to rank with confidence."]}, "run_times": {"this_property": ["HSE06 single point with band energies (40 atoms, 6 k-points, bands at 4 k-points, spin-polarised): 3.3 min on 32 vCPUs (AMD EPYC)."]}}